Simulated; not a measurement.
{"formula": "Fe2Al9", "space_group": "P2_1/c", "property": "electric field gradients and quadrupole couplings", "method": {"name": "r²SCAN", "program": "dft", "known_error": "In our tests on 74 crystals, none a known magnet or with a U, 83 quadrupole couplings lay typically 10% from the measured ones, but small ones can be far off, and in four salts with nearly degenerate d orbitals Fe's Mössbauer splittings were mostly 1.6 to 3 times too large."}, "notes": ["The gradients are for atoms at rest. Vzz is the tensor's principal value of largest size. A coupling is the size of eQVzz/h, for the isotope's tabulated quadrupole moment Q (Stone, IAEA, INDC(NDS)-0833, 2021). A site's number counts its element's sites in the structure's order.", "The gradients are those of the magnetic state, whose order, uneven filling of the orbitals or slight distortion can give a site a gradient or an asymmetry that the structure's symmetry forbids. Where it makes a site's atoms differ, the largest is given. An NQR line leaves out the hyperfine field of that order, which would split it.", "The remaining notes are on the crystal's structure and ground state.", "r²SCAN puts the magnetic metals Cr, Fe and Co too low in energy beside many of their compounds, so one that has been made can seem unstable, most of all where that element is among its competing phases."], "caution": "Some of these results are doubtful; see the notes after them.", "structure": {"cell": {"a": 6.089, "b": 6.326, "c": 8.601, "beta": 95.08}, "sites": [["Fe", "4e", 0.263, 0.1173, 0.834], ["Al", "2a", 0, 0, 0], ["Al", "4e", 0.0755, 0.6928, 0.2247], ["Al", "4e", 0.2212, 0.1196, 0.5454], ["Al", "4e", 0.3906, 0.6875, 0.4941], ["Al", "4e", 0.4178, 0.0471, 0.2703]], "relaxed_in": "r²SCAN", "starting_structure": "a calculated one from the Materials Project"}, "values": {"sites": {"Fe": {"Vzz_1e21_V_per_m2": -1.48, "asymmetry": 0.92}, "Al1": {"Vzz_1e21_V_per_m2": -5.66, "asymmetry": 0.27, "Vzz_axis": "towards a neighbouring Fe", "isotope": "27Al", "quadrupole_coupling_size_MHz": 20.1, "highest_NQR_line_MHz": 5.93}, "Al2": {"Vzz_1e21_V_per_m2": -4.73, "asymmetry": 0.36, "Vzz_axis": "towards a neighbouring Fe", "isotope": "27Al", "quadrupole_coupling_size_MHz": 16.8, "highest_NQR_line_MHz": 4.91}, "Al3": {"Vzz_1e21_V_per_m2": -3.67, "asymmetry": 0.29, "Vzz_axis": "at 27° to its shortest bond (to Fe)", "isotope": "27Al", "quadrupole_coupling_size_MHz": 13.0, "highest_NQR_line_MHz": 3.84}, "Al4": {"Vzz_1e21_V_per_m2": -2.87, "asymmetry": 0.84, "Vzz_axis": "at 27° to its shortest bond (to Fe)", "isotope": "27Al", "quadrupole_coupling_size_MHz": 10.2, "highest_NQR_line_MHz": 2.76}, "Al5": {"Vzz_1e21_V_per_m2": -4.8, "asymmetry": 0.25, "Vzz_axis": "at 18° to its shortest bond (to Fe)", "isotope": "27Al", "quadrupole_coupling_size_MHz": 17.0, "highest_NQR_line_MHz": 5.05}}}, "ground_state": {"method": "r²SCAN", "program": "dft", "energy_above_hull_meV_per_atom": 35, "magnetic_order": "ferromagnetic", "kind_of_order_is_decided_in_this_method": false}, "notes_on_the_results": {"notes": ["By Löwdin's projections, Al1's p orbital along the axis of Vzz holds 0.86 electrons, and the two across it 0.64 each on average; Al2's p orbital along the axis of Vzz holds 0.83 electrons, and the two across it 0.62 each on average; Al5's p orbital along the axis of Vzz holds 0.82 electrons, and the two across it 0.60 each on average. These counts move charge from anions to cations, so they compare only between sites with like neighbours, and to about 0.03 electron. They can explain a change of tens of percent in a gradient, but no smaller one.", "At Fe, a coarser mesh of k-points may change the gradient by up to a quarter, or by 0.04 × 10²¹ V/m² where it is small.", "Where the asymmetry is near 1, Vzz's sign and axis say little.", "The remaining notes are on the crystal's structure and ground state.", "The magnetic order is undecided, since the lowest states are too close to rank with confidence. DFT often gives a metal weak moments that the real one lacks, so this one's may not be real."]}, "run_times": {"this_property": ["r²SCAN single point with electric field gradients, 2 runs (22 atoms, spin-polarised): 50 s (280 k-points) and 61 s (550 k-points) on 16 vCPUs.", "r²SCAN single point (22 atoms, 288 k-points, spin-polarised): 79 s on 16 vCPUs (Intel Xeon).", "Together these used 51 vCPU-minutes."]}}